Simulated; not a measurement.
{"material": "amorphous Mg₀.₈Ta₀.₂O₁.₃ on 4H-SiC", "family": "amorphous insulators on GaN and silicon carbide", "design": {"channel": "4H-SiC", "host": "Mg", "guest": "Ta", "share": 0.2, "nitrogen": 0}, "what": "one cell of amorphous Mg₀.₈Ta₀.₂O₁.₃", "formula": "Mg40Ta10O65", "method": "Quenched from the melt with the learned potential PET-MAD, which also gave the vibrations, and relaxed with its cell in r²SCAN (our DFT code). The gap with vibrations is from one snapshot, so its difference from the gap at rest is noisy. A gap is at Γ. It passes over one filled level for every 20 anions, and up to as many empty ones that are spread over fewer than ten atoms. The optical permittivity is from r²SCAN in VASP.", "check_against_measurements": {"summary": "Barriers for holes were compared with 18 photoemission values from three groups, mostly of simple oxides on GaN. A change of insulator within one group's values was 0.63 eV off, against 1.03 eV for predicting no change, but among the metal oxides alone it was hardly better than predicting no change. Barriers for electrons failed the same check (1.6 eV off, no better than no change), and oxynitrides, the interface's own dipole and the other properties are unchecked.", "properties": {"barrier for holes": {"bar": "missed, with an error in a change of 0.63 eV, where 0.5 was allowed and predicting no change gives 1.03", "least_change_taken_as_resolved": "0.65 eV"}}, "failed": {"barrier for electrons": "an error in a change of 1.63 eV, against a bar of 0.50 and 1.60 for predicting no change"}}, "known_limit": "Against 12 measured cases on GaN and SiC, ten of this method's conduction edges were within about 0.8 eV, as often high as low. MgO's was about 3 eV too low, and that of an oxide of Al and Ti 1.5 eV too high. So a change in the barrier for electrons between insulators was no better than predicting none.", "caveats": ["By our own rule, a cell is partly crystallised if its cations' strongest Bragg peak is over half a perfect crystal's. Glassy ones have 0.15 to 0.4 of it, and some lie between.", "The hybrid's gaps of these glasses can miss those of real films by about 2 eV either way. Silica's is 9.9 eV against a measured 8.9 (Afanas'ev and Stesmans, 2000), and MgO's barriers on GaN are 2.3 eV for holes and 0.1 for electrons, against a measured 1.2 and 2.8 (Supardan and colleagues, 2019)."], "quench_ps": 15.0, "partly_crystallised": false, "density_g_cm3": 4.603, "optical_permittivity_zz": 3.156, "gap_ev": {"r2scan": 4.093, "hse06": 5.106, "dielectric_dependent_pbe0": 6.48, "dielectric_dependent_pbe0_with_vibrations": 6.202}, "cations": {"Mg": {"anions_around": 4.8, "median_bond_angstrom": 2.028}, "Ta": {"anions_around": 5.4, "median_bond_angstrom": 1.959}}, "largest_force_left_ev_angstrom": 0.027, "structure_from_learned_potential": {"lattice_angstrom": [[11.124, 0.0, 0.0], [0.0, 11.124, 0.0], [0.0, 0.0, 11.124]], "sites_fractional": [["O", 0.4152, 0.2372, 0.2962], ["O", 0.3096, 0.5373, 0.2352], ["Ta", 0.6778, 0.6181, 0.2191], ["O", 0.5276, 0.4716, 0.8671], ["Mg", 0.4931, 0.0205, 0.5673], ["Mg", 0.2733, 0.4464, 0.6198], ["Mg", 0.1752, 0.7417, 0.5638], ["Mg", 0.4993, 0.267, 0.4633], ["O", 0.7598, 0.2864, 0.1822], ["Ta", 0.8671, 0.3751, 0.7817], ["O", 0.7715, 0.6251, 0.075], ["Mg", 0.4641, 0.1747, 0.03], ["Ta", 0.3696, 0.4198, 0.9245], ["O", 0.3018, 0.12, 0.0402], ["Mg", 0.9533, 0.7017, 0.717], ["Mg", 0.2058, 0.1913, 0.1744], ["Mg", 0.6882, 0.7654, 0.4861], ["O", 0.5699, 0.0858, 0.3958], ["O", 0.8036, 0.788, 0.6291], ["Mg", 0.7685, 0.7747, 0.9642], ["O", 0.8755, 0.0789, 0.1894], ["Mg", 0.1907, 0.0088, 0.4345], ["O", 0.9081, 0.8016, 0.8643], ["Mg", 0.3349, 0.1598, 0.7123], ["O", 0.7123, 0.0769, 0.6354], ["O", 0.9165, 0.2889, 0.6418], ["Mg", 0.8198, 0.8856, 0.2251], ["Ta", 0.4234, 0.0618, 0.2893], ["O", 0.4629, 0.659, 0.41], ["O", 0.9573, 0.388, 0.4149], ["O", 0.0489, 0.5891, 0.9949], ["O", 0.1329, 0.7545, 0.7669], ["O", 0.4038, 0.4353, 0.4678], ["Mg", 0.6022, 0.1566, 0.7495], ["O", 0.365, 0.0015, 0.448], ["O", 0.3078, 0.6282, 0.5937], ["O", 0.0758, 0.1487, 0.4354], ["O", 0.864, 0.5423, 0.7515], ["O", 0.4371, 0.0033, 0.746], ["Mg", 0.7165, 0.0311, 0.4724], ["Mg", 0.6389, 0.3469, 0.9257], ["Mg", 0.5262, 0.6307, 0.9395], ["Ta", 0.1081, 0.7839, 0.2554], ["Mg", 0.5616, 0.8686, 0.1327], ["O", 0.82, 0.3725, 0.9572], ["O", 0.6382, 0.73, 0.8538], ["O", 0.0084, 0.6908, 0.5413], ["O", 0.1232, 0.9309, 0.9374], ["Mg", 0.4354, 0.3964, 0.2229], ["O", 0.725, 0.8991, 0.0786], ["Mg", 0.7895, 0.3643, 0.3468], ["Mg", 0.2776, 0.9477, 0.0524], ["Mg", 0.937, 0.8509, 0.5157], ["O", 0.6653, 0.9585, 0.8405], ["O", 0.7115, 0.3163, 0.7497], ["O", 0.5429, 0.8543, 0.5364], ["O", 0.6812, 0.768, 0.297], ["O", 0.1702, 0.1037, 0.7729], ["Mg", 0.6999, 0.0523, 0.9888], ["Mg", 0.4181, 0.8307, 0.4037], ["O", 0.2425, 0.7434, 0.3862], ["Mg", 0.0682, 0.224, 0.6926], ["O", 0.9857, 0.8445, 0.1433], ["Mg", 0.0507, 0.7621, 0.9666], ["O", 0.2488, 0.0464, 0.2608], ["O", 0.0311, 0.3262, 0.8383], ["O", 0.6275, 0.6166, 0.577], ["O", 0.4766, 0.1925, 0.6183], ["Mg", 0.9001, 0.5153, 0.0477], ["O", 0.0596, 0.8988, 0.3767], ["O", 0.8017, 0.1732, 0.4069], ["O", 0.4285, 0.7471, 0.7667], ["Mg", 0.1172, 0.4641, 0.9017], ["Mg", 0.4752, 0.6984, 0.6028], ["O", 0.5545, 0.0764, 0.1567], ["O", 0.1667, 0.492, 0.4639], ["Mg", 0.5799, 0.5042, 0.4558], ["O", 0.0617, 0.1675, 0.0723], ["O", 0.5397, 0.6839, 0.1121], ["O", 0.2207, 0.3828, 0.0222], ["Ta", 0.8955, 0.2406, 0.0849], ["Mg", 0.9695, 0.5678, 0.4138], ["Mg", 0.6903, 0.1458, 0.2618], ["Mg", 0.1362, 0.4696, 0.1623], ["Mg", 0.7171, 0.6504, 0.7167], ["Mg", 0.9821, 0.0065, 0.043], ["Mg", 0.1849, 0.2063, 0.9353], ["O", 0.1943, 0.2904, 0.5886], ["O", 0.1961, 0.9173, 0.6062], ["O", 0.4443, 0.8902, 0.9849], ["Ta", 0.1073, 0.318, 0.4323], ["Mg", 0.7993, 0.9396, 0.729], ["O", 0.5766, 0.4911, 0.2689], ["O", 0.3448, 0.272, 0.8449], ["Mg", 0.3616, 0.6752, 0.1261], ["O", 0.5968, 0.1793, 0.9228], ["O", 0.3492, 0.6006, 0.9648], ["O", 0.433, 0.8907, 0.2427], ["O", 0.8004, 0.5544, 0.3271], ["O", 0.8266, 0.922, 0.4012], ["Mg", 0.7595, 0.245, 0.5687], ["Ta", 0.5129, 0.8804, 0.8329], ["O", 0.9699, 0.9672, 0.6765], ["O", 0.0575, 0.6262, 0.2664], ["O", 0.4636, 0.353, 0.0568], ["Mg", 0.9356, 0.0712, 0.3583], ["O", 0.251, 0.4841, 0.7898], ["O", 0.2248, 0.7912, 0.1312], ["Mg", 0.2835, 0.6565, 0.7945], ["Ta", 0.3155, 0.5738, 0.4054], ["Ta", 0.114, 0.937, 0.7541], ["O", 0.6564, 0.35, 0.4675], ["O", 0.1764, 0.3286, 0.281], ["O", 0.9789, 0.3849, 0.132], ["O", 0.8599, 0.1244, 0.9589]]}, "structure_after_r2scan": {"lattice_angstrom": [[11.32, 0.122, -0.224], [0.122, 11.069, 0.008], [-0.224, 0.008, 11.008]], "sites_fractional": [["O", 0.4329, 0.24, 0.3043], ["O", 0.3098, 0.5388, 0.2379], ["Ta", 0.6753, 0.6211, 0.2217], ["O", 0.5213, 0.4681, 0.8736], ["Mg", 0.5007, 0.0187, 0.5708], ["Mg", 0.2763, 0.4469, 0.6251], ["Mg", 0.1709, 0.7377, 0.5614], ["Mg", 0.4924, 0.2715, 0.4767], ["O", 0.759, 0.277, 0.1781], ["Ta", 0.8702, 0.3726, 0.7771], ["O", 0.7721, 0.6278, 0.0813], ["Mg", 0.4605, 0.1714, 0.0237], ["Ta", 0.3671, 0.419, 0.9304], ["O", 0.3012, 0.116, 0.0364], ["Mg", 0.9523, 0.701, 0.71], ["Mg", 0.2047, 0.1978, 0.1603], ["Mg", 0.6706, 0.7539, 0.4967], ["O", 0.5671, 0.0741, 0.4056], ["O", 0.8004, 0.7848, 0.6206], ["Mg", 0.766, 0.7747, 0.9708], ["O", 0.9139, 0.0838, 0.1876], ["Mg", 0.1918, 0.0098, 0.4343], ["O", 0.8948, 0.795, 0.8601], ["Mg", 0.3349, 0.1616, 0.7073], ["O", 0.7148, 0.0709, 0.6304], ["O", 0.9109, 0.2854, 0.6348], ["Mg", 0.8443, 0.9131, 0.212], ["Ta", 0.4192, 0.0614, 0.294], ["O", 0.4601, 0.657, 0.4192], ["O", 0.9677, 0.3867, 0.4126], ["O", 0.0456, 0.5858, 0.999], ["O", 0.1266, 0.7518, 0.7649], ["O", 0.4064, 0.4354, 0.4764], ["Mg", 0.6142, 0.1529, 0.752], ["O", 0.3648, 0.0024, 0.4546], ["O", 0.3071, 0.6283, 0.5999], ["O", 0.0775, 0.1521, 0.449], ["O", 0.8689, 0.5402, 0.7462], ["O", 0.4225, 0.9971, 0.7426], ["Mg", 0.7239, 0.0289, 0.4628], ["Mg", 0.6461, 0.3475, 0.9157], ["Mg", 0.5186, 0.6356, 0.9323], ["Ta", 0.1116, 0.784, 0.2494], ["Mg", 0.5646, 0.8775, 0.1428], ["O", 0.8254, 0.3743, 0.9524], ["O", 0.6387, 0.731, 0.8539], ["O", 0.0075, 0.6897, 0.5355], ["O", 0.1251, 0.9269, 0.93], ["Mg", 0.4333, 0.399, 0.2289], ["O", 0.7247, 0.9036, 0.0841], ["Mg", 0.7997, 0.3605, 0.3462], ["Mg", 0.282, 0.9433, 0.0411], ["Mg", 0.9307, 0.8468, 0.508], ["O", 0.6594, 0.9639, 0.8353], ["O", 0.7147, 0.3124, 0.7454], ["O", 0.5333, 0.8439, 0.5605], ["O", 0.6682, 0.7615, 0.3137], ["O", 0.1681, 0.1037, 0.7643], ["Mg", 0.6997, 0.0547, 0.99], ["Mg", 0.4144, 0.83, 0.4145], ["O", 0.2426, 0.7427, 0.3881], ["Mg", 0.0681, 0.2242, 0.6755], ["O", 0.9926, 0.8464, 0.1281], ["Mg", 0.0424, 0.7603, 0.9603], ["O", 0.2487, 0.063, 0.2669], ["O", 0.0343, 0.3266, 0.8278], ["O", 0.6253, 0.6046, 0.5889], ["O", 0.4821, 0.1903, 0.628], ["Mg", 0.8987, 0.5157, 0.0518], ["O", 0.0652, 0.8997, 0.3673], ["O", 0.7982, 0.1764, 0.4027], ["O", 0.4265, 0.737, 0.7846], ["Mg", 0.1139, 0.4658, 0.8978], ["Mg", 0.4734, 0.6859, 0.6187], ["O", 0.5454, 0.078, 0.1634], ["O", 0.1723, 0.4917, 0.4658], ["Mg", 0.5794, 0.5016, 0.4554], ["O", 0.0662, 0.1758, 0.0507], ["O", 0.5416, 0.6908, 0.1086], ["O", 0.217, 0.3813, 0.0217], ["Ta", 0.8978, 0.237, 0.0875], ["Mg", 0.9677, 0.5683, 0.4069], ["Mg", 0.647, 0.1862, 0.2812], ["Mg", 0.1333, 0.4729, 0.1573], ["Mg", 0.7238, 0.6523, 0.7227], ["Mg", 0.9985, 0.0133, 0.0326], ["Mg", 0.1857, 0.2101, 0.9236], ["O", 0.2055, 0.2894, 0.5904], ["O", 0.1943, 0.9115, 0.6009], ["O", 0.451, 0.8986, 0.983], ["Ta", 0.118, 0.3201, 0.4294], ["Mg", 0.7987, 0.9311, 0.7312], ["O", 0.5731, 0.4975, 0.2667], ["O", 0.3427, 0.2715, 0.8452], ["Mg", 0.3684, 0.6761, 0.1322], ["O", 0.5959, 0.1837, 0.925], ["O", 0.3471, 0.5981, 0.9718], ["O", 0.4323, 0.8907, 0.2488], ["O", 0.7999, 0.5471, 0.3293], ["O", 0.8378, 0.9312, 0.3871], ["Mg", 0.754, 0.2407, 0.5675], ["Ta", 0.5113, 0.8811, 0.8297], ["O", 0.9681, 0.9572, 0.6727], ["O", 0.0578, 0.6274, 0.2634], ["O", 0.4525, 0.3471, 0.066], ["Mg", 0.938, 0.0829, 0.3639], ["O", 0.2451, 0.4861, 0.7922], ["O", 0.2305, 0.7937, 0.133], ["Mg", 0.278, 0.6572, 0.799], ["Ta", 0.3156, 0.5744, 0.4093], ["Ta", 0.1162, 0.9371, 0.746], ["O", 0.6497, 0.3405, 0.4519], ["O", 0.1827, 0.3277, 0.2785], ["O", 0.9758, 0.3822, 0.1416], ["O", 0.8558, 0.1227, 0.9581]]}, "run_times": ["r²SCAN and HSE06 on the channel's crystal in our DFT code (8 atoms): 8 s on 16 vCPUs (Intel Xeon).", "melt, quench and vibrations of the glass with PET-MAD, 6 runs (115 atoms): 1,229 to 3,295 s each on 4 vCPUs (AMD EPYC, Intel Xeon).", "r²SCAN relaxation of the glass in our DFT code, 6 runs (115 atoms): 214 to 335 s each on 16 vCPUs (AMD EPYC, Intel Xeon).", "levels of the glass in our DFT code, once with HSE06 and twice with dielectric-dependent PBE0, 6 runs (115 atoms): 270 to 458 s each on 16 vCPUs (AMD EPYC, Intel Xeon).", "melt and quench of the insulator on the channel with PET-MAD, 10 runs (295 atoms): 1,020 to 1,898 s each on 16 vCPUs (AMD EPYC, Intel Xeon).", "r²SCAN relaxation of the stack in our DFT code, 10 runs (391 atoms): 221 to 541 s each on 16 vCPUs (Intel Xeon)."]}